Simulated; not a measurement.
{"formula": "Pd8Ga2Sn", "space_group": "Immm", "property": "optical response and colour of a metal", "method": {"name": "r²SCAN", "program": "dft", "known_error": "In our tests on 21 metals, its reflectance near 633 nm missed the measured one by 4 percentage points in the median, but by 19 to 28 in copper, TiN and AuAl₂, and in an earlier test by 38 in VN."}, "notes": ["The spectrum is that of independent particles, without local fields or spin–orbit coupling. The free electrons' damping isn't calculated, but taken as 0.1 eV. The transitions between bands are smeared by 0.1 eV, and their lifetimes, which would smooth peaks and dips, are left out.", "A reflectance is a flat surface's at normal incidence, and the colour is that of its mirror reflection in daylight. They and ε are means over polarisations. The film is free-standing and has that mean ε, and the sunlight is AM1.5G. The sphere is far smaller than the wavelength, and a value for a range is a mean over photon energy.", "The lowest plasmon is taken as the first energy at which ε₁ rises through zero with an ε₂ under 2, or under 5 if that zero is sharp."], "values": {"unscreened_plasma_energy_of_free_electrons_eV": 5.3, "least_unscreened_plasma_energy_over_polarisations_eV": 5.05, "polarisation_of_plasmon_and_onset": "along b", "lowest_plasmon_eV": null, "interband_onset_eV": null, "reflectance_percent": {"450 nm": 60, "550 nm": 64, "633 nm": 63, "650 nm": 63}, "permittivity_at_633_nm": {"ε1": -7.3, "ε2": 22}, "interband_ε2": {"0.5 eV": 46, "0.75 eV": 34, "1 eV": 33, "1.25 eV": 32, "1.5 eV": 25, "2 eV": 21, "3 eV": 8.8, "5 eV": 5.5}, "plasmonic_quality_−ε1/ε2_at_633_nm": 0.34, "colour_CIELAB": {"L*": 84, "a*": -2, "b*": 3, "C*": 3}, "sunlight_absorbed_by_an_opaque_piece_percent": 34, "daylight_through_a_10_nm_film_percent": 23, "width_of_hyperbolic_range_eV": 0.0, "absorption_of_a_small_sphere_in_water_um2_per_um3": {"400 to 700 nm": 19, "700 to 1350 nm": 4.6}, "mean_interband_ε2_from_800_to_2500_nm": 33}, "structure": {"cell": {"a": 4.067, "b": 6.927, "c": 12.133}, "sites": [["Pd", "4g", 0, 0.3031, 0], ["Pd", "4i", 0, 0, 0.1506], ["Pd", "8l", 0, 0.2229, 0.3361], ["Ga", "4j", 0.5, 0, 0.3161], ["Sn", "2b", 0, 0.5, 0.5]], "relaxed_in": "r²SCAN", "starting_structure": "a calculated one from the Alexandria database"}, "ground_state": {"method": "r²SCAN", "program": "dft", "energy_above_hull_meV_per_atom": 34, "magnetic_order": "none"}, "notes_on_the_results": {"notes": ["The free electrons' plasma energy is 5.30 eV (5.1 along a, 5.7 along b and 5.0 along c). The plasmon is given for light polarised along b, where the crystal conducts best. That polarisation's ε₁ first rises through zero at 4.51 eV, but with an ε₂ of 5.0 that is too damped to count as a plasmon. That polarisation has no plasmon up to 24 eV.", "For light polarised along b, the ε₂ of the transitions between bands is already over 1 at 0.3 eV, the lowest energy that is looked at, so no onset is given.", "At 633 nm, depending on the polarisation, it reflects 61% along a, 66% along b and 62% along c, a contrast of 5 points.", "The absorption of a small sphere of it in water has no strong, clear peak between 0.5 and 5 eV, but rises to 66 μm² per μm³ by 5 eV. The sphere's plasmon needs ε₁ near −3.5 and a small ε₂.", "From 5.69 eV to 6.85 eV, ε₁ is negative for one polarisation and positive for another, and that is the widest of several such stretches. But to count as hyperbolic it has to be larger in size than ε₂ in both, and no such range is 0.05 eV wide. Within that stretch it comes nearest at 6.45 eV, where ε is −0.25 + 4.2i along a, 0.21 + 4.7i along b and 0.26 + 4.2i along c."]}, "run_times": {"this_property": ["r²SCAN single point with independent-particle optics (11 atoms, 432 k-points, 186 bands, k·p interpolation between the k-points): 7.0 min on 4 vCPUs (Intel Xeon)."]}}